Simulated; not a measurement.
{"formula": "RbIn3Br4", "space_group": "Cmmm", "property": "Bader charges", "method": {"name": "r²SCAN+rVV10, with Bader's analysis of the density", "program": "our DFT code", "known_error": "In our tests on over 100 crystals, our DFT code's and VASP's mean charges of an element differed by 0.01 e in the median, and by about 0.3 e at most, in perchlorates, where our DFT code's match a calculation with all the electrons."}, "notes": ["A Bader charge is not an oxidation state: in a salt it's usually smaller, and in an alloy it also counts how the atoms share the space.", "Our own script averages the atoms' charges, and gives any maximum of the density on a bond between two like atoms of a non-metal or metalloid to those atoms.", "The remaining notes are on the crystal's structure and ground state.", "The gap of a halide in r²SCAN+rVV10 is typically 25 to 35% too narrow, by our tests."], "values": {"mean_charges_e": {"Rb": 0.83, "In": 0.72, "Br": -0.75}, "mean_basin_volumes_Å3": {"Rb": 28.2, "In": 32.4, "Br": 41.6}}, "structure": {"cell": {"a": 9.369, "b": 13.258, "c": 4.695}, "sites": [["Rb", "2a", 0, 0, 0], ["In", "2b", 0.5, 0, 0], ["In", "4f", 0.25, 0.25, 0.5], ["Br", "4h", 0.2552, 0, 0.5], ["Br", "4i", 0, 0.2522, 0]], "relaxed_in": "r²SCAN+rVV10", "starting_structure": "a calculated one from the Alexandria database"}, "ground_state": {"method": "r²SCAN+rVV10", "program": "our DFT code", "energy_above_hull_meV_per_atom": 72, "magnetic_order": "none"}, "run_times": {"this_property": ["Our DFT code, r²SCAN+rVV10 single point with Bader charges (8 atoms, 120 k-points): 16 s on 4 vCPUs (Intel Xeon)."]}}